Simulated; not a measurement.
{"formula": "RaAl2Sb2O7", "space_group": "R32", "property": "Mössbauer parameters", "of": {"nucleus": "121Sb"}, "method": {"name": "r²SCAN", "program": "dft", "known_error": "In our tests its isomer shifts missed 16 measured ones by 0.5 mm/s on average, and its quadrupole couplings missed 83 measured ones of various elements, three of them Sb's, by 10% in the median."}, "notes": ["The parameters are for atoms at rest. Velocities are for the γ ray of 37.13 keV. The coupling is eQVzz, for the ground level's tabulated quadrupole moment Q of −543 mb (Stone, IAEA, INDC(NDS)-0833, 2021).", "The isomer shift is against InSb, from the density at the nucleus by a straight line that is fitted to the measured shifts of 16 sites. In our tests that line put InSb itself at +0.47 mm/s, and not at zero. How well it ranks similar crystals hasn't been tested.", "Spin–orbit coupling is left out, which can move the gradients at and beside Sb. In our tests it moved some heavy elements' by next to nothing, and Bi's in Bi₂Se₃ by over half.", "The remaining notes are on the crystal's structure and ground state.", "Nearly all the compounds of Ra from which the hull is built are copies of like elements' compounds, so a missing competing phase is likelier than usual.", "The gap in r²SCAN is typically 20 to 30% too narrow, by our tests."], "structure": {"cell": {"a": 5.509, "c": 24.323}, "sites": [["Ra", "3a", 0, 0, 0], ["Al", "6c", 0, 0, 0.4296], ["Sb", "6c", 0, 0, 0.2202], ["O", "3b", 0, 0, 0.5], ["O", "18f", 0.0001, 0.5769, 0.9301]], "relaxed_in": "r²SCAN", "starting_structure": "a guess, made by putting other elements into another crystal's structure, with its cell estimated from like compounds, by learned potentials and a fit to DFT's volumes"}, "values": {"sites": {"Sb": {"isomer_shift_mm_per_s": -1.43, "quadrupole_coupling_mm_per_s": 15.11, "Vzz_1e21_V_per_m2": -34.5, "asymmetry": 0, "Vzz_axis": "along c"}}}, "ground_state": {"method": "r²SCAN", "program": "dft", "energy_above_hull_meV_per_atom": 0, "magnetic_order": "none"}, "notes_on_the_results": {"notes": ["By Löwdin's projections, Sb's valence shell holds 1.56 s and 1.96 p electrons, of which the p orbital along the axis of Vzz holds 0.90 electrons, and the two across it 0.53 each on average. These counts move charge from anions to cations, so they compare only between sites with like neighbours, and to about 0.03 electron. In our tests such counts followed large changes of a gradient, but not always those of about 10%. In a few test crystals an s electron was worth about −19 mm/s of shift, and a p electron +1."]}, "run_times": {"this_property": ["r²SCAN single point with electric field gradients (12 atoms, 196 k-points): 20 s on 4 vCPUs (Intel Xeon).", "r²SCAN single point (12 atoms, 196 k-points): 18 s on 4 vCPUs (Intel Xeon).", "Together these used 2.5 vCPU-minutes."]}}